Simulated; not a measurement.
{"formula": "NbCoNi2", "space_group": "Amm2", "property": "magnetic ground state among collinear orders", "method": {"name": "r²SCAN", "program": "dft", "known_error": "On metals of V to Ni other than oxides and halides in our tests, it told rightly whether a magnet has a net moment or is an antiferromagnet in 82 of 96, made strong magnets' net moments 14% too large on average, and gave moments to 13 of 22 that have no magnetic order. Its competing phases and elements may have used any of our builds. Put on one zero, their energies agreed within 0.13 meV per atom in nine of ten, but about one magnetic run in fifty ended in another state."}, "notes": ["The moments are spins alone, and a site's is that within a sphere whose radius is about 0.4 of its atom's shortest bond.", "A label such as Ni3 counts that element's sites, in the structure's order.", "r²SCAN puts the magnetic metals Cr, Fe and Co too low in energy beside many of their compounds, so one that has been made can seem unstable, most of all where that element is among its competing phases.", "Plain r²SCAN's moments in the antiferromagnetic metals that we tested were about right where the measured ones are large, but 1 to 2 μB too high where those are about 2 μB or less. Plain r²SCAN also gives moments, small or large, to many metals that have no magnetic order."], "caution": "Some of these results are doubtful; see the notes after them.", "values": {"magnetic_order": "antiferromagnetic", "kind_of_order_is_decided_in_this_method": true, "net_moment_μB_per_formula_unit": 0.0, "site_moments_μB": {"Co": [0.93, -0.93], "Ni3": [0.19, -0.19]}, "list_of_orders": [{"order": "the ground state's order (spins opposed in all of the Co–Co pairs at 2.46 Å, all at 2.72 Å, none at 4.15 Å and all at 4.41 Å)", "energy_meV_per_magnetic_atom": -10.6}, {"order": "spins opposed in all of the Co–Co pairs at 2.46 Å, all at 2.72 Å, half at 4.15 Å and half at 4.41 Å", "energy_meV_per_magnetic_atom": -9.9}, {"order": "spins opposed in all of the Co–Co pairs at 2.46 Å, all at 2.72 Å, all at 4.15 Å and all at 4.41 Å", "energy_meV_per_magnetic_atom": -9.4}, {"order": "spins opposed in all of the Co–Co pairs at 2.46 Å, all at 2.72 Å, all at 4.15 Å and none at 4.41 Å (0.7 μB on Co)", "energy_meV_per_magnetic_atom": -8.2}, {"order": "no moments", "energy_meV_per_magnetic_atom": 0}]}, "structure": {"cell": {"a": 4.168, "b": 5.183, "c": 8.86}, "sites": [["Nb", "2a", 0, 0, 0], ["Nb", "2b", 0.5, 0, 0.3275], ["Co", "4d", 0, 0.2381, 0.7441], ["Ni", "2a", 0, 0, 0.5024], ["Ni", "2b", 0.5, 0, 0.8235], ["Ni", "4e", 0.5, 0.2392, 0.5835]], "relaxed_in": "r²SCAN", "starting_structure": "a guess, made by putting other elements into another crystal's structure, and relaxing or resizing it with learned potentials"}, "ground_state": {"method": "r²SCAN", "program": "dft", "energy_above_hull_meV_per_atom": 13}, "notes_on_the_results": {"notes": ["By their coarse meshes of k-points, the list's energies can be several meV off.", "With no atom moved, an order that alternates from cell to cell lies 7.1 meV per Co lower than the order that the search found.", "Spins are opposed in all of the Co–Co pairs at 2.47 Å and in all at 2.72 Å. The spins form alternating (011) layers, 2.1 to 2.3 Å apart.", "This is the lowest state found from 12 collinear starts. The list's distances and energies, per Co, are from rougher runs with fewer k-points, on the structure relaxed from parallel spins. With the two compared states relaxed and with the full k-points, this state lies 14.1 meV per Co below the state without moments. The list leaves out further states, from −7.6 up."]}}